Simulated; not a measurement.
{"formula": "Ba2Pd4AuGa3", "space_group": "P-4m2", "property": "optical response and colour of a metal", "method": {"name": "r²SCAN", "program": "dft", "known_error": "In our tests on 21 metals, its reflectance near 633 nm missed the measured one by 4 percentage points in the median, but by 19 to 28 in copper, TiN and AuAl₂, and in an earlier test by 38 in VN."}, "notes": ["The spectrum is that of independent particles, without local fields or spin–orbit coupling. The free electrons' damping isn't calculated, but taken as 0.1 eV. The transitions between bands are smeared by 0.1 eV, and their lifetimes, which would smooth peaks and dips, are left out.", "A reflectance is a flat surface's at normal incidence, and the colour is that of its mirror reflection in daylight. They and ε are means over polarisations. The film is free-standing and has that mean ε, and the sunlight is AM1.5G. The sphere is far smaller than the wavelength, and a value for a range is a mean over photon energy.", "The lowest plasmon is taken as the first energy at which ε₁ rises through zero with an ε₂ under 2, or under 5 if that zero is sharp. The strongest peak of energy loss can lie far higher. Over 8 eV ε₁ often grazes zero, so the plasmon can be many eV wide, and another zero could have counted. Its energy hasn't been tested against measurement."], "structure": {"cell": {"a": 4.542, "c": 10.446}, "sites": [["Ba", "2g", 0, 0.5, 0.2501], ["Pd", "1a", 0, 0, 0], ["Pd", "1b", 0.5, 0.5, 0], ["Pd", "2g", 0, 0.5, 0.6432], ["Au", "1c", 0.5, 0.5, 0.5], ["Ga", "1d", 0, 0, 0.5], ["Ga", "2g", 0, 0.5, 0.8887]], "relaxed_in": "r²SCAN", "starting_structure": "a calculated one from the Alexandria database"}, "values": {"unscreened_plasma_energy_of_free_electrons_eV": 4.38, "least_unscreened_plasma_energy_over_polarisations_eV": 2.93, "polarisation_of_plasmon_and_onset": "across c", "lowest_plasmon_eV": 10.92, "interband_onset_eV": null, "reflectance_percent": {"450 nm": 46, "550 nm": 54, "633 nm": 59, "650 nm": 58}, "permittivity_at_633_nm": {"ε1": -6.1, "ε2": 13}, "interband_ε2": {"0.5 eV": 58, "0.75 eV": 49, "1 eV": 33, "1.25 eV": 21, "1.5 eV": 19, "2 eV": 13, "3 eV": 8.2, "5 eV": 4.9}, "plasmonic_quality_−ε1/ε2_at_633_nm": 0.46, "colour_CIELAB": {"L*": 79, "a*": 3, "b*": 8, "C*": 8}, "sunlight_absorbed_by_an_opaque_piece_percent": 38, "daylight_through_a_10_nm_film_percent": 38, "width_of_hyperbolic_range_eV": 0.0, "absorption_of_a_small_sphere_in_water_um2_per_um3": {"400 to 700 nm": 26, "700 to 1350 nm": 6.1}, "mean_interband_ε2_from_800_to_2500_nm": 34}, "ground_state": {"method": "r²SCAN", "program": "dft", "energy_above_hull_meV_per_atom": 112, "magnetic_order": "none"}, "notes_on_the_results": {"notes": ["The free electrons' plasma energy is 4.38 eV (4.9 across c and 2.9 along c). The plasmon is given for light polarised across c, where the crystal conducts best. That polarisation's ε₁ first rises through zero at 6.17 eV, but with an ε₂ of 3.3 that is too damped to count as a plasmon. With such a loss a zero counts only if its width is under a fifth of its energy, and this one's width is 3.94 eV. The lowest zero that is sharp, or has little loss, is the plasmon at 10.92 eV.", "For light polarised across c, the ε₂ of the transitions between bands is already over 1 at 0.3 eV, the lowest energy that is looked at, so no onset is given. A clear window, in which it stays under 1 just above the plasmon, is looked for only where the plasmon lies under 5 eV.", "At 633 nm, depending on the polarisation, it reflects 57% across c and 62% along c, a contrast of 5 points.", "The absorption of a small sphere of it in water has no strong, clear peak between 0.5 and 5 eV, but rises to 75 μm² per μm³ by 5 eV. The sphere's plasmon needs ε₁ near −3.5 and a small ε₂.", "From 4.60 eV to 5.11 eV, ε₁ is negative for one polarisation and positive for another, and that is the widest of several such stretches. But to count as hyperbolic it has to be larger in size than ε₂ in both, and no such range is 0.05 eV wide. Within that stretch it comes nearest at 5.04 eV, where ε is −0.39 + 4.4i across c and 0.43 + 5.9i along c."]}, "run_times": {"this_property": ["r²SCAN single point with independent-particle optics (10 atoms, 294 k-points, 147-point k-mesh for the optics, 171 bands, k·p interpolation between the k-points): 3.0 min on 4 vCPUs (Intel Xeon)."]}}